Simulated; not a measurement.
{"material": "I4₁/amd MoB(001) on P6₃/mmc NiAs(10-10)", "family": "joints between two conductors", "design": {"substrate": "NiAs", "film": "MoB", "fit": 1}, "method": "One abrupt interface between two stoichiometric slabs in vacuum, at 0 K, with the film strained to the substrate. Indices are on the axes of each space group's standard setting. Each crystal was relaxed beforehand in r²SCAN+rVV10 in VASP. The learned potential PET-MAD ranked its faces and endings, and with D3 chose the arrangement, and but for magnetic metals and some other magnets set the film's thinning and inner displacements and each slab's far face, which DFT holds as they are. r²SCAN+rVV10 in our DFT code (PAW, 480 eV, dipole correction) relaxed up to 6 Å on each side of the interface, and the same atoms of each slab alone, for up to three pairs of endings. The values are those of the pair with the highest work of separation less the cost of its two cuts, which is the potential's less what the bare slabs gain in DFT.", "check_against_measurements": {"summary": "The works were compared with published values for 30 pairs. The 6 pairs of solid elements, whose values rest on estimated surface energies, were 0.27 J/m² off (root mean square), but the 24 of a metal on a carbide, nitride or boride, mostly measured as liquid drops and then raised by 28% (the median by which the solid metals' calculated surface energies exceed their liquids' measured surface tensions), were 1.3 J/m² too high on average, and their differences hardly beat predicting none (1.15 against 1.26 J/m²). The work functions of 41 faces, nearly all of elements, were 0.31 eV off, and 0.11 eV too low on average. Works between other compounds, and the distance, are unchecked. About a fifth of the library was added after this comparison: most of its magnets, ordered alloys and semimetals, every crystal of over 24 atoms, and those with Pr, Nd or a noble gas.", "properties": {"work of separation": {"bar": "missed, with an error in a change of 1.18 J/m², against a bar of 0.45 and 1.44 for predicting no change", "least_change_taken_as_resolved": "1.45 J/m²"}, "contact potential": {"bar": "missed, with an error in a change of 0.41 eV, against a bar of 0.30 and 0.82 for predicting no change", "least_change_taken_as_resolved": "0.45 eV"}}}, "warnings": ["Nothing tests how far the two crystals would react in time, or whether this interface could be grown. Other faces, endings or oxygen contents can give very different values."], "caution": "Some of these results are doubtful; see the notes after them.", "substrate": {"formula": "NiAs", "space_group": "P6_3/mmc", "lattice_lengths_A": [3.593, 3.593, 4.999], "face": "(10-10)", "cells_in_the_ending": 1, "outer_planes_before_relaxing": "As, Ni₂ at 1.0 Å, As at 2.1 Å", "on_the_relaxed_bare_face": "each element's outermost atom lies at a depth of 0.0 Å for As and 1.1 Å for Ni", "bare_work_function_eV": 5.09}, "film": {"formula": "MoB", "space_group": "I4_1/amd", "lattice_lengths_A": [3.115, 3.115, 16.951], "face": "(001)", "cells_in_the_ending": 1, "outer_planes_before_relaxing": "B, Mo at 0.7 Å, Mo at 2.5 Å", "on_the_relaxed_bare_face": "each element's outermost atom lies at a depth of 0.0 Å for B and 0.4 Å for Mo", "note": "The lattice lengths are the unstrained crystal's, and the bare levels the strained film's.", "bare_work_function_eV": 4.64}, "fit": "11 cells of MoB(001) on 6 of NiAs(10-10), with [1-20] along [1-210], in 107.8 Å² and 228 atoms; the film is strained by +4.1% and −3.0% in the plane and −0.3% along its normal", "values": {"work_of_separation_J_per_m2": 2.32, "shortest_distance_across_A": 2.04, "contact_potential_eV": -0.44}, "standard_errors": {}, "definitions": {"work_of_separation_J_per_m2": "The energy to part the interface into two relaxed slabs, with the film still strained.", "shortest_distance_across_A": "The shortest distance between an atom of the substrate and one of the film.", "contact_potential_eV": "The film's work function less the substrate's, on the bare faces that join."}, "search": ["the learned potential PET-MAD, with D3's dispersion, relaxed 32 placings, and has a work of separation of 2.46 J/m² for this one", "NiAs ends, before relaxing and in one cell of its face, in As, Ni₂ at 1.0 Å, As at 2.1 Å", "MoB ends, before relaxing and in one cell of its face, in B, Mo at 0.7 Å, Mo at 2.5 Å"], "other_endings": [], "bonding": "shortest distance across 2.04 Å (B–Ni, the film's atom first); contacts within 1.17 times their covalent radii and 0.7 Å of both atoms' shortest: B–Ni 11.1 per nm² at 2.04–2.36 Å, B–As 5.6 per nm² at 2.07–2.19 Å, Mo–Ni 13.0 per nm² at 2.51–3.20 Å, Mo–As 6.5 per nm² at 2.55–2.79 Å", "structure": {"cell_A": [[-7.187, 0.0, 0.0], [-3.593, -14.998, 0.0], [0.0, 0.0, 38.4]], "symbols": "As Ni Ni As As Ni Ni As As Ni Ni As As Ni Ni As As Ni Ni As As Ni Ni As As Ni Ni As As Ni Ni As As Ni Ni As As Ni Ni As As Ni Ni As As Ni Ni As As Ni Ni As As Ni Ni As As Ni Ni As As Ni Ni As As Ni Ni As As Ni Ni As As Ni Ni As As Ni Ni As As Ni Ni As As Ni Ni As As Ni Ni As As Ni Ni As B Mo Mo B B Mo Mo B B Mo Mo B B Mo Mo B B Mo Mo B B Mo Mo B B Mo Mo B B Mo Mo B B Mo Mo B B Mo Mo B B Mo Mo B B Mo Mo B B Mo Mo B B Mo Mo B B Mo Mo B B Mo Mo B B Mo Mo B B Mo Mo B B Mo Mo B B Mo Mo B B Mo Mo B B Mo Mo B B Mo Mo B B Mo Mo B B Mo Mo B B Mo Mo B B Mo Mo B B Mo Mo B B Mo Mo B B Mo Mo B B Mo Mo B B Mo Mo B B Mo Mo B", "substrate_atoms": 96, "positions_from_the_learned_potential_A": [[-7.19, -8.75, 7.36], [-5.39, -9.96, 8.42], [-5.39, -7.54, 8.41], [-3.6, -6.25, 9.21], [-5.39, -8.75, 10.4], [-3.59, -10.01, 11.37], [-3.59, -7.49, 11.37], [-5.39, -6.25, 12.4], [-7.19, -8.75, 13.44], [-5.45, -9.99, 14.52], [-5.4, -7.49, 14.41], [-3.6, -6.23, 15.31], [-5.39, -8.74, 16.54], [-8.01, -10.12, 18.44], [-7.03, -7.87, 18.19], [-5.15, -6.35, 18.2], [-7.19, -3.75, 7.36], [-5.39, -4.96, 8.42], [-5.39, -2.54, 8.41], [-3.6, -1.25, 9.21], [-5.39, -3.75, 10.4], [-3.59, -5.01, 11.37], [-3.59, -2.49, 11.37], [-5.39, -1.25, 12.4], [-7.19, -3.75, 13.44], [-5.37, -4.99, 14.47], [-5.43, -2.53, 14.51], [-3.63, -1.31, 15.49], [-5.41, -3.8, 16.66], [-7.11, -5.3, 17.6], [-7.58, -3.06, 18.4], [-5.79, -1.43, 18.21], [-3.59, -8.75, 7.36], [-8.99, -9.96, 8.42], [-8.98, -7.54, 8.41], [-7.19, -6.25, 9.21], [-8.98, -8.75, 10.4], [-7.19, -10.01, 11.37], [-7.19, -7.49, 11.37], [-1.8, -6.25, 12.4], [-3.59, -8.75, 13.44], [-8.95, -10.0, 14.44], [-8.96, -7.5, 14.49], [-7.16, -6.24, 15.46], [-8.89, -8.88, 16.59], [-3.46, -9.9, 17.94], [-3.52, -7.53, 17.16], [-1.87, -6.43, 18.19], [-3.59, -3.75, 7.36], [-1.8, -4.96, 8.42], [-1.8, -2.54, 8.41], [-7.19, -1.25, 9.21], [-1.8, -3.75, 10.4], [-7.19, -5.01, 11.37], [-7.19, -2.49, 11.37], [-1.8, -1.25, 12.4], [-3.59, -3.75, 13.44], [-1.78, -4.99, 14.48], [-1.79, -2.51, 14.47], [-7.19, -1.23, 15.33], [-1.87, -3.8, 16.75], [-3.5, -4.58, 18.33], [-3.72, -2.27, 17.62], [-1.82, -1.05, 18.26], [-7.19, -13.75, 7.36], [-5.39, -14.96, 8.42], [-5.39, -12.54, 8.41], [-3.6, -11.25, 9.21], [-5.39, -13.75, 10.4], [-7.19, -0.01, 11.37], [-3.59, -12.49, 11.37], [-5.39, -11.25, 12.4], [-7.19, -13.75, 13.44], [-1.88, -0.01, 14.5], [-5.33, -12.46, 14.39], [-3.58, -11.1, 15.53], [-5.46, -13.59, 16.38], [-7.55, -14.83, 18.33], [-7.26, -12.51, 17.55], [-5.68, -10.82, 18.34], [-3.59, -13.75, 7.36], [-8.99, -14.96, 8.42], [-8.98, -12.54, 8.41], [-7.19, -11.25, 9.21], [-8.98, -13.75, 10.4], [-3.59, -0.01, 11.37], [-7.19, -12.49, 11.37], [-8.98, -11.25, 12.4], [-3.59, -13.75, 13.44], [-5.33, -0.04, 14.37], [-9.02, -12.52, 14.5], [-7.21, -11.33, 15.48], [-8.93, -13.93, 16.47], [-3.71, -14.97, 17.26], [-4.76, -13.13, 18.49], [-9.54, -11.96, 18.2], [-1.16, -1.79, 31.04], [-6.22, -2.47, 30.73], [-1.16, -1.79, 28.82], [-6.23, -2.47, 28.19], [-7.7, -3.15, 27.11], [-5.57, -3.83, 26.42], [-7.69, -3.16, 24.64], [-5.57, -3.84, 23.96], [-1.97, -3.85, 22.93], [-7.04, -4.52, 22.23], [-1.98, -3.85, 20.52], [-7.06, -4.45, 19.81], [-7.04, -4.51, 31.04], [-4.92, -5.2, 30.73], [-7.04, -4.52, 28.82], [-4.92, -5.2, 28.19], [-6.39, -5.88, 27.11], [-4.27, -6.56, 26.42], [-6.39, -5.88, 24.64], [-4.26, -6.56, 23.96], [-7.86, -6.57, 22.91], [-5.7, -7.24, 22.24], [-7.87, -6.54, 20.41], [-5.78, -7.3, 19.94], [-3.12, -12.69, 31.04], [-8.18, -13.38, 30.73], [-3.12, -12.7, 28.82], [-8.19, -13.38, 28.19], [-9.66, -14.06, 27.11], [-7.53, -14.74, 26.42], [-9.65, -14.06, 24.65], [-7.53, -14.74, 23.95], [-3.94, -14.74, 22.91], [-5.4, -0.42, 22.25], [-3.95, -14.77, 20.39], [-5.35, -0.37, 19.97], [-5.41, -0.42, 31.04], [-3.28, -1.11, 30.73], [-5.41, -0.43, 28.82], [-3.29, -1.11, 28.19], [-4.76, -1.79, 27.11], [-2.63, -2.47, 26.42], [-4.75, -1.79, 24.65], [-2.63, -2.48, 23.96], [-6.22, -2.47, 22.94], [-4.09, -3.15, 22.24], [-6.12, -2.46, 20.5], [-4.05, -3.21, 19.78], [-4.1, -3.15, 31.04], [-1.98, -3.83, 30.73], [-4.1, -3.15, 28.82], [-1.98, -3.84, 28.19], [-3.45, -4.52, 27.11], [-1.33, -5.2, 26.42], [-3.44, -4.52, 24.64], [-1.32, -5.21, 23.95], [-4.92, -5.2, 22.93], [-2.81, -5.9, 22.23], [-4.97, -5.2, 20.45], [-2.83, -5.81, 19.95], [-8.67, -8.6, 31.04], [-6.55, -9.29, 30.73], [-8.68, -8.61, 28.82], [-6.55, -9.29, 28.19], [-8.02, -9.97, 27.11], [-5.9, -10.65, 26.42], [-8.03, -9.96, 24.64], [-5.91, -10.64, 23.96], [-9.51, -10.65, 22.94], [-7.4, -11.32, 22.27], [-9.58, -10.65, 20.48], [-7.41, -11.31, 19.96], [-7.37, -11.33, 31.04], [-5.24, -12.01, 30.73], [-7.37, -11.34, 28.82], [-5.25, -12.02, 28.19], [-6.72, -12.7, 27.11], [-4.59, -13.38, 26.42], [-6.72, -12.7, 24.65], [-4.6, -13.39, 23.96], [-8.19, -13.38, 22.92], [-6.07, -14.07, 22.23], [-8.2, -13.33, 20.4], [-6.13, -14.02, 19.81], [-6.06, -14.06, 31.04], [-3.94, -14.74, 30.73], [-6.06, -14.06, 28.82], [-3.94, -14.74, 28.19], [-1.82, -0.43, 27.11], [-6.88, -1.11, 26.42], [-1.82, -0.43, 24.64], [-6.88, -1.11, 23.96], [-3.28, -1.11, 22.92], [-1.16, -1.79, 22.26], [-3.25, -1.16, 20.43], [-1.08, -1.9, 20.0], [-5.73, -7.24, 31.04], [-3.61, -7.92, 30.73], [-5.74, -7.24, 28.82], [-3.61, -7.93, 28.19], [-5.08, -8.61, 27.11], [-2.96, -9.29, 26.42], [-5.08, -8.6, 24.65], [-2.96, -9.28, 23.96], [-6.56, -9.28, 22.91], [-4.42, -9.95, 22.25], [-6.51, -9.29, 20.46], [-4.42, -9.97, 19.89], [-4.43, -9.97, 31.04], [-9.49, -10.65, 30.73], [-4.43, -9.97, 28.82], [-9.49, -10.65, 28.19], [-3.78, -11.33, 27.11], [-8.84, -12.02, 26.42], [-3.78, -11.33, 24.65], [-8.85, -12.02, 23.97], [-5.26, -12.01, 22.96], [-3.12, -12.69, 22.25], [-5.3, -12.01, 20.6], [-3.23, -12.73, 19.93], [-2.79, -5.88, 31.04], [-7.86, -6.56, 30.73], [-2.8, -5.88, 28.82], [-7.86, -6.56, 28.19], [-2.14, -7.24, 27.11], [-7.21, -7.92, 26.42], [-2.13, -7.24, 24.64], [-7.21, -7.92, 23.93], [-3.61, -7.92, 22.93], [-8.69, -8.6, 22.22], [-3.58, -7.94, 20.27], [-8.6, -8.67, 19.83]], "relaxed_positions_A": [[-7.19, -8.75, 7.36], [-5.39, -9.96, 8.42], [-5.39, -7.54, 8.41], [-3.6, -6.25, 9.21], [-5.39, -8.75, 10.4], [-3.59, -10.01, 11.37], [-3.59, -7.49, 11.37], [-5.39, -6.25, 12.4], [-7.19, -8.75, 13.44], [-5.4, -9.98, 14.55], [-5.38, -7.5, 14.43], [-3.6, -6.22, 15.39], [-5.4, -8.73, 16.57], [-8.02, -10.1, 18.55], [-7.07, -7.83, 18.29], [-5.18, -6.29, 18.26], [-7.19, -3.75, 7.36], [-5.39, -4.96, 8.42], [-5.39, -2.54, 8.41], [-3.6, -1.25, 9.21], [-5.39, -3.75, 10.4], [-3.59, -5.01, 11.37], [-3.59, -2.49, 11.37], [-5.39, -1.25, 12.4], [-7.19, -3.75, 13.44], [-5.39, -5.0, 14.49], [-5.37, -2.54, 14.54], [-3.61, -1.23, 15.52], [-5.35, -3.8, 16.66], [-7.13, -5.25, 17.49], [-7.66, -3.1, 18.53], [-5.8, -1.49, 18.27], [-3.59, -8.75, 7.36], [-8.99, -9.96, 8.42], [-8.98, -7.54, 8.41], [-7.19, -6.25, 9.21], [-8.98, -8.75, 10.4], [-7.19, -10.01, 11.37], [-7.19, -7.49, 11.37], [-1.8, -6.25, 12.4], [-3.59, -8.75, 13.44], [-8.96, -10.01, 14.46], [-8.98, -7.52, 14.51], [-7.17, -6.3, 15.46], [-8.9, -8.9, 16.65], [-3.56, -10.01, 17.77], [-3.53, -7.55, 17.26], [-1.87, -6.37, 18.26], [-3.59, -3.75, 7.36], [-1.8, -4.96, 8.42], [-1.8, -2.54, 8.41], [-7.19, -1.25, 9.21], [-1.8, -3.75, 10.4], [-7.19, -5.01, 11.37], [-7.19, -2.49, 11.37], [-1.8, -1.25, 12.4], [-3.59, -3.75, 13.44], [-1.78, -5.0, 14.51], [-1.81, -2.53, 14.48], [-7.19, -1.31, 15.38], [-1.87, -3.79, 16.76], [-3.48, -4.48, 18.44], [-3.69, -2.18, 17.63], [-1.82, -0.95, 18.36], [-7.19, -13.75, 7.36], [-5.39, -14.96, 8.42], [-5.39, -12.54, 8.41], [-3.6, -11.25, 9.21], [-5.39, -13.75, 10.4], [-7.19, -0.01, 11.37], [-3.59, -12.49, 11.37], [-5.39, -11.25, 12.4], [-7.19, -13.75, 13.44], [-1.84, -0.0, 14.52], [-5.34, -12.44, 14.37], [-3.58, -11.16, 15.58], [-5.35, -13.55, 16.37], [-7.56, -14.79, 18.52], [-7.22, -12.54, 17.44], [-5.72, -10.87, 18.43], [-3.59, -13.75, 7.36], [-8.99, -14.96, 8.42], [-8.98, -12.54, 8.41], [-7.19, -11.25, 9.21], [-8.98, -13.75, 10.4], [-3.59, -0.01, 11.37], [-7.19, -12.49, 11.37], [-8.98, -11.25, 12.4], [-3.59, -13.75, 13.44], [-5.36, -0.04, 14.39], [-9.01, -12.52, 14.54], [-7.19, -11.29, 15.45], [-8.88, -13.94, 16.48], [-3.67, -14.99, 17.25], [-4.92, -13.3, 18.58], [-9.45, -11.97, 18.33], [-1.2, -1.77, 31.19], [-6.26, -2.46, 30.88], [-1.2, -1.78, 28.97], [-6.27, -2.46, 28.35], [-7.74, -3.14, 27.26], [-5.61, -3.82, 26.58], [-7.73, -3.15, 24.8], [-5.61, -3.83, 24.1], [-2.01, -3.83, 23.07], [-7.07, -4.5, 22.37], [-2.0, -3.83, 20.62], [-7.08, -4.47, 19.97], [-7.08, -4.5, 31.19], [-4.96, -5.18, 30.88], [-7.08, -4.5, 28.97], [-4.96, -5.19, 28.35], [-6.43, -5.87, 27.26], [-4.3, -6.55, 26.58], [-6.42, -5.87, 24.79], [-4.3, -6.55, 24.08], [-7.89, -6.55, 23.05], [-5.75, -7.22, 22.35], [-7.9, -6.56, 20.55], [-5.8, -7.28, 20.02], [-3.16, -12.68, 31.19], [-8.22, -13.36, 30.88], [-3.16, -12.69, 28.97], [-8.23, -13.37, 28.35], [-9.7, -14.05, 27.26], [-7.57, -14.73, 26.58], [-9.69, -14.04, 24.79], [-7.57, -14.73, 24.1], [-3.98, -14.73, 23.07], [-5.45, -0.41, 22.37], [-4.01, -14.75, 20.56], [-5.43, -0.37, 20.05], [-5.45, -0.41, 31.19], [-3.32, -1.09, 30.88], [-5.45, -0.41, 28.97], [-3.33, -1.1, 28.35], [-4.8, -1.78, 27.26], [-2.67, -2.46, 26.58], [-4.79, -1.77, 24.8], [-2.67, -2.47, 24.1], [-6.26, -2.46, 23.08], [-4.14, -3.15, 22.38], [-6.21, -2.44, 20.6], [-4.1, -3.17, 19.93], [-4.14, -3.14, 31.19], [-2.02, -3.82, 30.88], [-4.14, -3.14, 28.97], [-2.02, -3.82, 28.35], [-3.49, -4.5, 27.26], [-1.36, -5.18, 26.58], [-3.48, -4.51, 24.79], [-1.36, -5.19, 24.09], [-4.95, -5.19, 23.07], [-2.84, -5.88, 22.36], [-4.96, -5.19, 20.55], [-2.84, -5.81, 20.05], [-8.71, -8.59, 31.19], [-6.59, -9.27, 30.88], [-8.72, -8.59, 28.97], [-6.59, -9.28, 28.35], [-8.06, -9.96, 27.26], [-5.94, -10.64, 26.58], [-8.07, -9.94, 24.8], [-5.94, -10.63, 24.11], [-9.55, -10.63, 23.07], [-7.43, -11.31, 22.41], [-9.61, -10.63, 20.57], [-7.45, -11.32, 20.12], [-7.41, -11.32, 31.19], [-5.28, -12.0, 30.88], [-7.41, -11.32, 28.97], [-5.29, -12.0, 28.35], [-6.76, -12.68, 27.26], [-4.63, -13.37, 26.58], [-6.76, -12.69, 24.8], [-4.64, -13.37, 24.1], [-8.23, -13.36, 23.07], [-6.12, -14.06, 22.38], [-8.27, -13.32, 20.57], [-6.19, -14.02, 20.0], [-6.1, -14.04, 31.19], [-3.98, -14.73, 30.88], [-6.1, -14.05, 28.97], [-3.98, -14.73, 28.35], [-1.86, -0.41, 27.26], [-6.92, -1.09, 26.58], [-1.86, -0.42, 24.79], [-6.91, -1.1, 24.1], [-3.33, -1.11, 23.07], [-1.2, -1.78, 22.39], [-3.31, -1.14, 20.58], [-1.15, -1.85, 20.1], [-5.77, -7.23, 31.19], [-3.65, -7.91, 30.88], [-5.78, -7.23, 28.97], [-3.65, -7.91, 28.35], [-5.12, -8.59, 27.26], [-3.0, -9.27, 26.58], [-5.12, -8.59, 24.79], [-3.0, -9.27, 24.09], [-6.59, -9.26, 23.06], [-4.47, -9.93, 22.37], [-6.56, -9.29, 20.56], [-4.44, -9.96, 19.95], [-4.47, -9.95, 31.19], [-9.53, -10.64, 30.88], [-4.47, -9.96, 28.97], [-9.53, -10.64, 28.35], [-3.82, -11.32, 27.26], [-8.88, -12.0, 26.58], [-3.82, -11.32, 24.79], [-8.89, -12.0, 24.1], [-5.3, -11.99, 23.1], [-3.16, -12.68, 22.37], [-5.33, -12.0, 20.69], [-3.28, -12.72, 19.98], [-2.83, -5.86, 31.19], [-7.9, -6.55, 30.88], [-2.83, -5.87, 28.97], [-7.9, -6.55, 28.35], [-2.18, -7.23, 27.26], [-7.24, -7.91, 26.58], [-2.18, -7.23, 24.79], [-7.24, -7.91, 24.08], [-3.65, -7.91, 23.06], [-8.72, -8.59, 22.36], [-3.61, -7.92, 20.43], [-8.66, -8.64, 19.98]], "largest_force_eV_per_A": 0.077}, "notes_on_the_results": {"warnings": ["The joined cell has rearranged, moving an atom of Ni in NiAs by 1.8 Å, and another search could end elsewhere."]}, "run_times": ["structure search with the learned potential PET-MAD and D3 (228 atoms): 488 s on 16 vCPUs (AMD EPYC).", "r²SCAN+rVV10 relaxation of a slab in our DFT code, 3 runs (96 to 228 atoms): 127 to 1,594 s each on 16 vCPUs (AMD EPYC, Intel Xeon).", "r²SCAN+rVV10 single point of a slab in our DFT code (228 atoms): 322 s on 60 vCPUs (Intel Xeon).", "r²SCAN+rVV10 single point of a slab in our DFT code, 2 runs (96 to 132 atoms): 134 to 226 s each on 16 vCPUs (AMD EPYC)."]}